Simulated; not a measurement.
{"formula": "MgCo6AsP3", "space_group": "Amm2", "property": "surface energy and work function", "of": {"face": "(0 0 1)", "terminations": ["Mg, with Co at 0.30 Å beneath it as cut", "2 Co, with P at 0.78 Å beneath it as cut"]}, "method": {"name": "r²SCAN on a slab", "program": "dft", "known_error": "In our r²SCAN tests on four faces of Fe and Ni, work functions were 0.25 to 1.0 eV too low, and Fe's mean surface energy matched measurement; other magnets' are untested."}, "notes": ["The slab was started in the crystal's magnetic order, and no other was tried at the face.", "The surface stress is rough: in our test on one face of a metal, it went from 0.8 to 1.9 N/m with the mesh and the thickness.", "The moments are sizes, for each element's outermost atoms, however deep those lie. Each is within a sphere whose radius is about 0.4 of its atom's shortest bond, so a change in that bond at the face changes the value by that alone.", "The slab's two sides differ, so its energy and stress are their means, and any pair of numbers is in the order of the terminations.", "The slab is bare and stoichiometric. A learned potential (PET-OMat) chose its cut and starting positions, from which r²SCAN relaxed it, with its middle held. A reconstruction may have been missed, and no other thickness was tried.", "The remaining notes are on the crystal's structure and ground state.", "r²SCAN puts the magnetic metals Cr, Fe and Co too low in energy beside many of their compounds, so one that has been made can seem unstable, most of all where that element is among its competing phases.", "r²SCAN can give a metal moments that are too large, or that the real one lacks, and can choose the wrong order."], "caution": "Some of these results are doubtful; see the notes after them.", "values": {"mean_surface_energy_J_per_m2": 1.98, "work_function_eV": [3.53, 4.64], "mean_tensile_surface_stress_averaged_over_directions_N_per_m": 1.0, "outer_atoms_move_out_from_slab_middle_A": [{"Mg": -0.1}, {"Co": -0.08}], "moment_within_spheres_of_topmost_atoms_μB": [{"Co": 0.58}, {"Co": 1.33}], "their_moment_within_spheres_in_the_crystal_μB": [{"Co": 0.54}, {"Co": 0.33}]}, "structure": {"cell": {"a": 3.382, "b": 6.624, "c": 11.328}, "sites": [["Mg", "2a", 0, 0, 0], ["Co", "2a", 0, 0, 0.4733], ["Co", "2b", 0.5, 0, 0.8106], ["Co", "4d", 0, 0.2067, 0.2816], ["Co", "4e", 0.5, 0.1917, 0.6071], ["As", "2b", 0.5, 0, 0.1919], ["P", "2a", 0, 0, 0.6758], ["P", "4e", 0.5, 0.2222, 0.4166]], "relaxed_in": "r²SCAN", "starting_structure": "a calculated one from the Open Quantum Materials Database", "slab": {"atoms": 22, "thickness_A": 11.3, "surface_cell": {"a": 3.38, "b": 6.62, "gamma": 90.0}}}, "ground_state": {"method": "r²SCAN", "program": "dft", "energy_above_hull_meV_per_atom": 49, "magnetic_order": "ferromagnetic", "kind_of_order_is_decided_in_this_method": false}, "notes_on_the_results": {"notes": ["Those differ slightly, which adds to the error of any difference between the runs, and can by itself fail a check.", "The cut breaks 17.9 Co–Co (2.60 Å), 13.4 Co–P (2.17 to 2.29 Å) and 8.9 Mg–As (2.75 Å) bonds per nm², for the two new faces together.", "Another cut of this face, which the learned potential puts about as low or lower, wasn't calculated to the end or failed a check.", "The remaining notes are on the crystal's structure and ground state.", "The magnetic order is undecided, since the lowest states are too close to rank with confidence."]}, "run_times": {"this_property": ["The learned potential PET-OMat, first guess at the structure, which DFT may not use (11 atoms): 9 s on 4 vCPUs (Intel Xeon).", "The learned potential PET-OMat, screening and relaxations of candidate slabs, 3 runs (at most 96 atoms): from 57 s (1 face) to 4.5 min (12 faces) on 16 vCPUs (AMD EPYC), summing to 6.5 min.", "r²SCAN relaxation in a fixed cell, 4 runs (spin-polarised, cell with vacuum): from 73 s (22 atoms, 66 k-points, 6 steps) to 9.7 min (55 atoms, 24 k-points, 5 steps) on 16 vCPUs, summing to 18 min.", "r²SCAN single point, 10 runs (spin-polarised): from 47 s (22 atoms, 144 k-points, cell with vacuum) to 6.9 min (55 atoms, 54 k-points, cell with vacuum) on 16 vCPUs, summing to 24 min.", "r²SCAN relaxation in a fixed cell, with its SCF unconverged (22 atoms, 66 k-points, spin-polarised, cell with vacuum): 5.1 min on 16 vCPUs (AMD EPYC).", "r²SCAN relaxation in a fixed cell (22 atoms, 66 k-points, spin-polarised, cell with vacuum, 5 steps): 34 min on 32 vCPUs (Intel Xeon).", "Together these used 33 vCPU-hours.", "These runs were for 5 cuts of its faces together."]}}